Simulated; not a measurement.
{"formula": "SrMgTiPt2", "space_group": "I-4m2", "property": "electric field gradients and quadrupole couplings", "method": {"name": "r²SCAN", "program": "dft", "known_error": "These runs use's own PAW data, which differ from the ground state's."}, "notes": ["The gradients are for atoms at rest. Vzz is the tensor's principal value of largest size. A coupling is the size of eQVzz/h, for the isotope's tabulated quadrupole moment Q (Stone, IAEA, INDC(NDS)-0833, 2021).", "Spin–orbit coupling is left out, which can move the gradients at and beside Pt. In our tests it moved some heavy elements' by next to nothing, and Bi's in Bi₂Se₃ by over half.", "We haven't compared a gradient at Pt with measurement, so the known error doesn't cover it."], "caution": "Some of these results are doubtful; see the notes after them.", "structure": {"cell": {"a": 4.295, "c": 11.455}, "sites": [["Sr", "2a", 0, 0, 0], ["Mg", "2c", 0, 0.5, 0.25], ["Ti", "2d", 0, 0.5, 0.75], ["Pt", "4e", 0, 0, 0.381]], "relaxed_in": "r²SCAN", "starting_structure": "a calculated one from the Alexandria database"}, "values": {"sites": {"Sr": {"Vzz_1e21_V_per_m2": 3.56, "asymmetry": 0.0, "isotope": "87Sr", "quadrupole_coupling_size_MHz": 26.3, "highest_NQR_line_MHz": 4.38}, "Mg": {"Vzz_1e21_V_per_m2": 1.18, "asymmetry": 0.0, "isotope": "25Mg", "quadrupole_coupling_size_MHz": 5.69, "highest_NQR_line_MHz": 1.71}, "Ti": {"Vzz_1e21_V_per_m2": 1.35, "asymmetry": 0.0, "isotope": "49Ti", "quadrupole_coupling_size_MHz": 8.06, "highest_NQR_line_MHz": 1.73}, "Pt": {"Vzz_1e21_V_per_m2": -26.4, "asymmetry": 0.33, "Vzz_axis": "along c (towards a neighbouring Pt)"}}}, "ground_state": {"method": "r²SCAN", "program": "dft", "energy_above_hull_meV_per_atom": 63, "magnetic_order": "none"}, "notes_on_the_results": {"notes": ["By Löwdin's projections in the DFT code, Pt's d orbitals hold 9.13 electrons, and dxy + dx²−y² − (dxz + dyz)/2 − dz² is +0.07, with z along the axis of Vzz. These counts move charge from anions to cations, so they compare only between sites with like neighbours, and to about 0.03 electron. A positive imbalance makes Vzz more positive, but uneven p orbitals, which aren't counted, often outweigh it.", "The gradient at Pt is what is left of large parts that cancel.", "At Sr, Mg and Ti, a coarser mesh of k-points may change the gradient by up to a quarter, or by 0.04 × 10²¹ V/m² where it is small."]}, "run_times": {"this_property": ["r²SCAN single point with electric field gradients (5 atoms, 4,000 k-points): 41 s on 4 vCPUs (Intel Xeon).", "r²SCAN single point with electric field gradients on a coarser k-mesh as a check (5 atoms, 1,944 k-points): 28 s on 4 vCPUs (Intel Xeon).", "r²SCAN single point (5 atoms, 864 k-points): 27 s on 4 vCPUs (Intel Xeon).", "Together these used 6.4 vCPU-minutes."]}}